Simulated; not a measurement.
{"material": "amorphous Ta₇₇Y₂₃ oxide", "family": "amorphous high-κ oxides", "design": {"base": "Ta", "second": "Y", "second_percent": 23, "third": null, "third_percent": 0, "fourth": null, "fourth_percent": 0, "nitrogen": 0}, "nominal_atomic_percent": {"O": 69.42, "Ta": 23.55, "Y": 7.03}, "method": "One cell of this glass, which learned potentials quenched from the melt and DFT then relaxed. One cell's values scatter about the glass's. Springs kept the hot anions from pairing. So fast a quench leaves more disorder than a real glass has, and the composition may really crystallise or unmix. VASP then calculated the cells in r²SCAN+rVV10 at one k-point, without spin. A learned potential proposes how the ions follow a strain or a field, and directions in which it slides are pinned. That can leave one cell's modulus a fifth too high. The moduli are Voigt's averages, an upper bound. Neighbours are counted within 1.32 times the cation's usual distance to its three nearest anions, and their means are over the cations. The mean bond length averages each kind of bond's median. The formation energy is from the elements' crystals and molecules, with no correction. The electrons' responses are plain r²SCAN's. The spectrum is of independent electrons on a finer mesh, with the empty bands raised by HSE06's shift. Tauc's line is fitted where α is 30,000 to 200,000 per cm, and no gap is given where it ends well below the cells' lowest transitions. The index is at 633 nm, from ε∞ in a finite field, with that spectrum's dispersion.", "check_against_measurements": {"summary": "Against measurements on dense films and bulk glasses of oxides and oxynitrides, this method's mean error, and its root-mean-square error in a change, were: density 1% low and 5% (45 cases); Young's modulus 18% low and 21% (29 cases); index 1% high and 3% (34 cases); dielectric constant κ 3% low and 37% (76 cases); Tauc gap 13% low and 23% (31 cases, and 1 with no value). Over amorphous materials of all sorts, they were 1% high and 2% for 50 bond lengths, and 1% high and 13% for 53 coordination numbers. No formation energy or thermal conductivity was compared.", "properties": {"density": {"bar": "met", "least_change_taken_as_resolved": "12%"}, "Young's modulus": {"bar": "missed, with an error in a change of 21% (23% among films), against a bar of 11% and 64% for predicting no change", "least_change_taken_as_resolved": "26%"}, "refractive index": {"bar": "missed, with an error in a change of 4.1% among films, against a bar of 3.5% and 19% for predicting no change", "least_change_taken_as_resolved": "7%"}, "dielectric constant κ": {"bar": "missed, with an error in a change of 37% (45% among films), against a bar of 15% and 90% for predicting no change", "least_change_taken_as_resolved": "57%"}, "Tauc gap": {"bar": "missed, with an error in a change of 23%, against a bar of 9% and 39% for predicting no change", "least_change_taken_as_resolved": "26%"}, "mean bond length": {"bar": "missed, with an error in a change of 2.7% among films, against a bar of 2% and 22% for predicting no change", "least_change_taken_as_resolved": "4%"}, "mean coordination number": {"bar": "missed, with an error in a change of 13% (15% among films), against a bar of 10% and 69% for predicting no change", "least_change_taken_as_resolved": "17%"}}}, "atoms_in_the_cell": {"O": 68, "Ta": 23, "Y": 7}, "density_g_per_cm3": 7.112, "youngs_modulus_gpa": 75.953, "mean_coordination": 5.867, "mean_bond_length_angstrom": 2.046, "formation_energy_ev_per_atom": -3.214, "static_dielectric_constant": 15.553, "refractive_index": 2.032, "tauc_gap_ev": 5.033, "bulk_modulus_gpa": 60.535, "shear_modulus_gpa": 29.419, "electronic_dielectric_constant": 3.979, "hse06_gap_between_levels_at_gamma_ev": 4.986, "failures": [], "structure_from_the_learned_potential": {"cubic_cell_side_angstrom": 11.146, "positions_angstrom": {"O": [[4.422, 7.539, 7.509], [5.119, 5.213, 0.18], [1.069, 2.037, 2.439], [8.828, 0.078, 4.916], [9.864, 0.294, 7.223], [6.901, 7.191, 3.162], [1.925, 3.789, 4.44], [0.706, 1.241, 5.265], [0.831, 6.667, 0.946], [9.076, 8.751, 7.931], [4.302, 4.511, 8.262], [4.597, 3.378, 4.688], [2.165, 8.181, 4.422], [3.521, 7.232, 10.292], [2.947, 9.806, 10.141], [8.146, 9.511, 10.138], [3.649, 0.702, 1.62], [10.769, 7.377, 3.02], [3.152, 2.671, 6.885], [0.706, 4.434, 8.646], [5.154, 8.141, 5.225], [1.988, 0.96, 8.567], [5.136, 10.787, 8.342], [10.002, 6.428, 5.221], [0.064, 9.36, 5.956], [6.793, 3.2, 10.219], [3.998, 2.584, 10.742], [7.778, 0.469, 8.67], [8.79, 2.284, 0.942], [8.616, 8.869, 4.053], [1.463, 2.989, 10.903], [9.418, 5.245, 7.421], [1.651, 7.086, 7.05], [9.228, 2.999, 9.095], [10.078, 4.692, 11.063], [5.334, 9.588, 11.052], [1.215, 0.44, 0.381], [8.365, 4.986, 3.828], [0.135, 9.773, 9.171], [8.786, 6.536, 1.76], [4.944, 7.485, 1.454], [9.812, 6.695, 9.403], [3.842, 0.717, 4.477], [6.55, 10.251, 5.969], [7.668, 6.78, 5.462], [5.225, 5.478, 3.182], [7.217, 6.26, 8.459], [11.054, 10.475, 3.278], [10.968, 4.464, 2.715], [7.03, 4.443, 1.523], [6.25, 4.98, 6.037], [6.449, 8.698, 8.542], [2.473, 6.053, 2.902], [5.784, 2.28, 2.01], [2.353, 8.832, 1.599], [7.968, 3.051, 5.548], [5.88, 2.25, 7.153], [9.768, 0.52, 10.362], [5.723, 10.171, 2.917], [3.396, 3.517, 2.034], [6.707, 1.085, 4.037], [3.824, 5.937, 5.312], [7.091, 7.053, 10.944], [6.744, 0.737, 10.932], [10.344, 3.876, 5.393], [9.825, 2.032, 3.388], [3.425, 9.643, 6.515], [8.401, 10.884, 2.151]], "Ta": [[5.518, 3.374, 0.405], [8.54, 4.812, 5.754], [8.267, 1.866, 10.381], [10.507, 5.69, 1.413], [7.527, 10.412, 3.636], [9.495, 10.483, 8.745], [1.5, 7.598, 2.738], [10.135, 4.667, 9.118], [2.363, 2.123, 1.093], [3.467, 4.523, 3.643], [6.399, 10.417, 9.794], [8.907, 7.047, 3.764], [10.686, 10.847, 5.026], [3.065, 7.628, 6.066], [1.522, 10.847, 9.85], [4.844, 3.597, 6.611], [4.928, 0.735, 3.019], [3.807, 8.509, 0.368], [5.327, 9.344, 7.048], [0.163, 3.031, 4.101], [8.107, 7.571, 9.333], [6.487, 6.266, 1.451], [5.858, 6.472, 4.761]], "Y": [[2.65, 0.685, 6.273], [5.138, 6.262, 9.188], [10.393, 0.722, 1.636], [2.551, 3.219, 8.989], [7.78, 2.904, 3.063], [7.617, 1.083, 6.482], [10.662, 7.447, 6.997]]}}, "structure_relaxed_by_dft": {"cubic_cell_side_angstrom": 11.109, "positions_angstrom": {"O": [[4.476, 7.475, 7.452], [5.1, 5.195, 0.2], [1.081, 2.064, 2.446], [8.786, 0.094, 4.885], [9.83, 0.303, 7.177], [6.887, 7.209, 3.174], [1.918, 3.816, 4.427], [0.695, 1.266, 5.237], [0.851, 6.638, 0.924], [9.024, 8.722, 7.878], [4.264, 4.482, 8.217], [4.594, 3.336, 4.64], [2.15, 8.12, 4.408], [3.527, 7.204, 10.252], [2.915, 9.757, 10.077], [8.125, 9.501, 10.1], [3.635, 0.675, 1.629], [10.725, 7.343, 2.966], [3.126, 2.627, 6.838], [0.722, 4.433, 8.602], [5.119, 8.138, 5.182], [1.939, 0.941, 8.546], [5.111, 10.763, 8.299], [10.005, 6.436, 5.202], [0.139, 9.39, 5.976], [6.788, 3.228, 10.183], [3.985, 2.549, 10.711], [7.756, 0.488, 8.648], [8.772, 2.281, 0.937], [8.65, 8.856, 4.095], [1.429, 2.923, 10.837], [9.409, 5.284, 7.393], [1.663, 7.045, 7.06], [9.199, 2.996, 9.022], [10.019, 4.67, 11.016], [5.311, 9.596, 11.031], [1.218, 0.402, 0.422], [8.32, 4.998, 3.82], [0.116, 9.678, 9.129], [8.732, 6.534, 1.746], [4.928, 7.476, 1.468], [9.79, 6.697, 9.398], [3.79, 0.674, 4.51], [6.555, 10.179, 5.929], [7.651, 6.765, 5.468], [5.232, 5.464, 3.171], [7.193, 6.232, 8.423], [11.054, 10.427, 3.268], [10.898, 4.448, 2.705], [7.011, 4.421, 1.528], [6.213, 4.957, 6.019], [6.437, 8.69, 8.523], [2.509, 6.05, 2.847], [5.772, 2.259, 2.022], [2.345, 8.847, 1.588], [7.937, 3.045, 5.531], [5.855, 2.229, 7.144], [9.779, 0.531, 10.302], [5.672, 10.133, 2.921], [3.4, 3.508, 2.002], [6.67, 1.067, 4.055], [3.814, 5.901, 5.28], [7.055, 7.048, 10.908], [6.714, 0.779, 10.903], [10.301, 3.891, 5.37], [9.797, 2.001, 3.399], [3.394, 9.573, 6.53], [8.359, 10.822, 2.158]], "Ta": [[5.504, 3.353, 0.425], [8.518, 4.815, 5.742], [8.245, 1.879, 10.329], [10.464, 5.682, 1.398], [7.478, 10.345, 3.65], [9.463, 10.445, 8.709], [1.502, 7.584, 2.697], [10.11, 4.661, 9.079], [2.364, 2.091, 1.077], [3.461, 4.519, 3.611], [6.368, 10.416, 9.757], [8.891, 7.038, 3.756], [10.64, 10.829, 5.008], [3.054, 7.597, 6.045], [1.473, 10.79, 9.83], [4.811, 3.559, 6.572], [4.891, 0.737, 3.056], [3.801, 8.493, 0.361], [5.319, 9.291, 7.023], [0.173, 3.021, 4.09], [8.076, 7.554, 9.3], [6.474, 6.254, 1.463], [5.837, 6.459, 4.757]], "Y": [[2.591, 0.627, 6.29], [5.125, 6.195, 9.175], [10.353, 0.708, 1.638], [2.525, 3.192, 8.946], [7.758, 2.891, 3.072], [7.592, 1.09, 6.452], [10.653, 7.451, 6.991]]}}, "run_times": ["melt and quench on the learned potential PET-MAD-S 1.6, 6 runs (98 atoms): 3,336 to 4,563 s each on 4 vCPUs (Intel Xeon).", "r²SCAN+rVV10 relaxation in VASP, 6 runs (98 atoms): 467 to 918 s each on 16 vCPUs (AMD EPYC, Intel Xeon).", "r²SCAN response to a field in VASP, 4 runs (98 atoms): 1,255 to 2,391 s each on 16 vCPUs (AMD EPYC, Intel Xeon).", "r²SCAN+rVV10 force constants in VASP, 4 runs (98 atoms): 394 to 748 s each on 16 vCPUs (AMD EPYC, Intel Xeon).", "r²SCAN+rVV10 elastic constants in VASP, 6 runs (98 atoms): 728 to 3,315 s each on 16 vCPUs (AMD EPYC, Intel Xeon).", "HSE06 levels in VASP, 4 runs (98 atoms): 221 to 450 s each on 16 vCPUs (AMD EPYC, Intel Xeon).", "r²SCAN optical spectrum in VASP, 4 runs (98 atoms): 665 to 1,255 s each on 16 vCPUs (AMD EPYC, Intel Xeon)."]}